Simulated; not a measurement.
{"title": "Further dissociation, on bare Ta(110): first Ti(NMe₂)₄ dissociates at its bond to NMe₂; and in this step the fragment gives NMe₂ to the face", "sort": "further dissociation", "process": "Steps of this sort occur in chemical vapour and atomic layer deposition. These molecules and this surface are one of many combinations that were calculated for comparison, and need not be a working process.", "equation": "Ti(NMe₂)₃* → Ti(NMe₂)₂* + NMe₂*", "notation": "A star marks what is bound to the surface. NMe₂ is dimethylamido.", "surface": "bare Ta(110), carrying the product of Ti(NMe₂)₄ → Ti(NMe₂)₃* + NMe₂*. Its Ti atom is bonded to three Ta of the face's own", "molecules": ["Ti(NMe₂)₄, tetrakis(dimethylamido)titanium (TDMAT)"], "series": [{"series": "on several surfaces: first Ti(NMe₂)₄ dissociates at its bond to NMe₂; and in this step the fragment gives NMe₂ to the face", "what_changes": "the surface", "here": "bare Ta(110)"}, {"series": "on bare Ta(110): first TiL₄ dissociates at its bond to L; and in this step the fragment gives L to the face", "what_changes": "the ligand L", "here": "NMe₂"}, {"series": "on bare Ta(110): Ti(NMe₂)₄ loses one NMe₂ after another, the first as it arrives from the gas", "what_changes": "the number of ligands already lost", "here": 1}], "method": {"slab": "The slab was cut from the bulk crystal, with 4 atomic layers. The lowest 2 are held at the bulk's places. The cell has r²SCAN+rVV10's own lattice constants. For this record DFT relaxed all but the 32 held atoms of the slab's 101 (Ta₆₄TiC₈H₂₄N₄), in a periodic cell of 11.41 by 11.41 Å at 109° (1.23 nm²) that is 25 Å high.", "dft": "Plane-wave PAW DFT in our DFT code, with a cutoff of 510 eV (around which the plane waves fade out), a 3×3 mesh of k-points shifted from Γ by 0.5 and 0.5 of a step, Gaussian smearing of 0.2 eV and a dipole correction. Structures were converged on r²SCAN+rVV10's own forces, to 0.03 eV/Å unless a doubt says otherwise, by our optimiser, in which a learned potential only chooses the next point. Each energy is then a single point with a search for lower electronic states, magnetic ones included. The values in rev-vdW-DF2 and RPBE are such single points on r²SCAN+rVV10's structures, and not those methods' own minima or saddles. RPBE has no dispersion term, so can put a state that dispersion binds, as it does a large adsorbed molecule, far too high.", "search": "Paths were searched with the potential PET-MAD (PET-MAD-S 1.6, learned from r²SCAN without spin), with D3(BJ) added. From 9 choices of reacting atoms it relaxed 193 poses with the bonds half made, tried to climb from 32 of them to saddles, and drove the bonds from 20 other starts, and found 21 paths, repeats included. The choices were of these sorts: towards a Ta atom bonded to one N, ten Ta and one Ti; towards a Ta atom bonded to one N and ten Ta; towards a Ta atom bonded to ten Ta and one Ti; towards a Ta atom bonded to ten Ta. A second learned potential made 161 further searches for saddles. 6 of the lowest paths were then tried in DFT. The record gives one that runs downhill from the gas if there is one, and otherwise the lowest, preferring those without side reactions. Each saddle has a negative curvature in DFT, and was followed down on both sides. A lower path, or another reaction altogether, may exist.", "zero_point_terms": "They are harmonic, from the vibrations of 18 atoms at and around the reacting bonds, with all the others held. Each is for r²SCAN+rVV10's own states, and needn't suit a method whose value is between others.", "warnings": "The optimiser's points go through the program's interface for dynamics, which can warn of a trajectory's energy whenever the search jumps to an unrelated structure. A real change of electronic state at a given structure shows against its single point, and is then listed as a doubt."}, "known_errors": ["This sort of step hasn't been checked against measurements. Where 17 of our saddles' energies from the gas were set against experiments, mostly for small molecules on silicon and metals, r²SCAN+rVV10 was off by 0.38 eV on average (70% of their mean size), and too low in 16. On the same structures the error was 0.30 eV (55%) in rev-vdW-DF2, 0.28 eV (51%) in RPBE.", "In 97 random steps of this kind, searched with one potential, a second search with twice the tries found a path more than 0.1 eV lower, or one with no barrier, in 16, where barriers averaged 0.9 eV. Three slower ones hadn't ended, and neither search can find a mechanism that wasn't among its routes.", "On our structures, mostly of non-metals, VASP's single points repeated 133 of r²SCAN+rVV10's barriers to 0.008 eV on average (1% of their mean size), and 159 reaction energies to 0.012 eV (1%). A finer k-mesh moved such values by under 0.01 eV on average (under 1%), and by 0.17 eV at most.", "Energies are electronic ones, extrapolated to no smearing, with no zero-point, thermal or entropy terms and no spin–orbit coupling. They hold for this slab and coverage, and the slab's size wasn't varied for this case."], "doubts": ["Some of these results are doubtful; see the notes after them."], "reacting_bonds": {"site_and_mechanism": "towards a Ta atom bonded to one N, ten Ta and one Ti", "bonds_to_break": ["Ti65–N67"]}, "outcome": "One saddle was found on the path.", "values": [{"quantity": "barrier", "definition": "The energy of the saddle less that of the surface before the step.", "eV": {"r²SCAN+rVV10": 0.67, "rev-vdW-DF2": 0.67, "RPBE": 0.73}, "agreement": "The slab's 2 methods with dispersion span 0.00 eV, or 0% of r²SCAN+rVV10's value.", "zero_point_term_to_add_eV": {"r²SCAN+rVV10": -0.07}}, {"quantity": "reverse barrier", "definition": "The energy of the saddle less that of the path's end.", "eV": {"r²SCAN+rVV10": 0.06, "rev-vdW-DF2": 0.02, "RPBE": 0.07}, "agreement": "The slab's 2 methods with dispersion span 0.04 eV.", "zero_point_term_to_add_eV": {"r²SCAN+rVV10": -0.01}}, {"quantity": "reaction energy", "definition": "The energy of the path's end less that of the surface before the step. It's negative where the step releases energy. The product is the minimum in which this path ends, and may not be the lowest.", "eV": {"r²SCAN+rVV10": 0.61, "rev-vdW-DF2": 0.65, "RPBE": 0.67}, "agreement": "The slab's 2 methods with dispersion agree on the sign, and span 0.04 eV, or 7% of r²SCAN+rVV10's value. RPBE, without dispersion, has the same sign as r²SCAN+rVV10.", "zero_point_term_to_add_eV": {"r²SCAN+rVV10": -0.06}}, {"quantity": "reaction energy to the lowest product found", "definition": "The same equation's energy, to the lowest product of a separate search over sites and conformers, which a learned potential proposed and DFT relaxed. No path to that product was calculated. This case's series take this value. Its route or site, before it relaxed: towards a Ta atom bonded to ten Ta and one Ti. In it Ti65 is bonded to N94, N85, C93, Ta51, Ta56, Ta55 and Ta52; N67 is bonded to C68, C66, Ta50 and Ta62.", "eV": {"r²SCAN+rVV10": 0.04, "rev-vdW-DF2": 0.06, "RPBE": 0.42}, "agreement": "The slab's 2 methods with dispersion agree on the sign, and span 0.02 eV. RPBE, without dispersion, has the same sign as r²SCAN+rVV10."}], "notes": ["No rate is given, since the barrier or the vibrations that were calculated don't support one.", "In rev-vdW-DF2 the atoms' moments differ much from r²SCAN+rVV10's in the path's end."], "states": {"about": "All of these are r²SCAN+rVV10's, unless a key names another method. An atom's number is its place in the cell, and a bonded neighbour is any atom within about 1.3 times the sum of the covalent radii, which at a saddle can be a mere contact. Energies count from the surface before the step, with any arriving gas far away. An imaginary wavenumber is from DFT's curvature along a direction that the optimiser's model gave, so its size is a lower limit. Atoms' moments are Hirshfeld's. A d band's centre is taken from 10 eV below the Fermi level to 5 eV above. The dipole is the whole cell's, and is positive where its positive end is on top.", "in_order": [{"state": "the surface before the step", "is": "a minimum", "energy_eV": 0.0, "lengths_Å": {"Ti65–N67": 2.06}, "bonded_neighbours_Å": {"Ti65": "N85 1.90, N67 2.06, N94 2.07, C86 2.64, Ta51 2.75, Ta50 3.00, Ta55 3.01", "N67": "C66 1.47, C68 1.47, Ti65 2.06, Ta50 2.25"}, "bader_charges_e": {"Ti65": 1.59, "N67": -1.26}, "work_function_eV": 3.12, "d_band_centres_from_the_fermi_level_eV": {"Ti65": 0.87}, "dipole_e_Å": 1.29}, {"state": "the path's start", "is": "a minimum", "energy_eV": 0.0, "lengths_Å": {"Ti65–N67": 2.07}}, {"state": "the saddle", "is": "a saddle", "energy_eV": 0.67, "lengths_Å": {"Ti65–N67": 2.94}, "imaginary_wavenumber_per_cm": 55, "bonded_neighbours_Å": {"Ti65": "N85 1.91, N94 2.09, Ta51 2.76, Ta50 2.81, Ta55 2.98", "N67": "C66 1.47, C68 1.47, Ta50 2.30, Ta49 2.35"}, "bader_charges_e": {"Ti65": 1.37, "N67": -1.27}, "moments_muB": {"cell": 0.22, "Ti65": 0.46, "N67": 0.0}, "work_function_eV": 3.07, "dipole_e_Å": 1.32, "other_bonds_since_the_reactants": "Ta49–N67 formed"}, {"state": "the path's end", "is": "a minimum", "energy_eV": 0.61, "lengths_Å": {"Ti65–N67": 3.74}, "bonded_neighbours_Å": {"Ti65": "N85 1.91, N94 2.07, Ta51 2.59, Ta55 2.98, Ta50 3.06", "N67": "C66 1.46, C68 1.48, Ta49 2.23, Ta50 2.28"}, "bader_charges_e": {"Ti65": 1.37, "N67": -1.26}, "moments_muB": {"cell": 0.65, "Ti65": 0.71, "N67": 0.01}, "work_function_eV": 3.19, "dipole_e_Å": 1.24, "other_bonds_since_the_reactants": "Ta49–N67 and Ta61–H71 formed"}]}, "structures": {"about": "Positions in Å of the reacting groups and the atoms that hold them, with the vacuum along +z. The slab is periodic in its plane, so two bonded atoms may be printed a cell apart. The minima and saddles are r²SCAN+rVV10's.", "the path's start": "Ta49 3.85 5.31 12.87; Ta50 2.87 8.02 13.19; Ta51 1.93 10.66 12.86; Ta55 4.73 10.78 13.16; Ti65 2.84 10.07 15.39; C66 1.68 7.49 16.10; N67 2.89 8.01 15.44; C68 4.04 7.38 16.11; N85 1.69 10.85 16.69; C86 2.28 10.42 17.95; N94 4.64 11.08 15.38", "the saddle": "Ta49 3.81 5.36 13.00; Ta50 2.93 8.06 12.94; Ta51 1.89 10.67 12.91; Ta55 4.68 10.71 13.19; Ti65 2.85 9.62 15.27; C66 1.91 6.34 15.50; N67 3.14 6.73 14.79; C68 4.21 6.67 15.81; N85 1.74 10.27 16.68; C86 2.29 9.75 17.92; N94 4.60 10.75 15.40", "the path's end": "Ta49 3.80 5.31 12.99; Ta50 2.94 8.09 13.05; Ta51 1.83 10.72 12.81; Ta55 4.69 10.72 13.15; Ti65 2.61 10.22 15.22; C66 1.95 6.25 15.46; N67 3.17 6.56 14.73; C68 4.22 6.64 15.76; N85 1.51 10.75 16.70; C86 2.10 10.11 17.86; N94 4.53 11.00 15.36"}, "notes_on_the_results": {"doubts": ["The prepared surface is metastable. In r²SCAN+rVV10 the step before also gave a product 2.65 eV lower, in which a further proton or ligand had moved.", "The single point of the saddle has a force of 0.14 eV/Å, where the run that made its structure had 0.02. That run had no spin, and the single point has moments.", "The single point of the path's end has a force of 0.24 eV/Å, where the run that made its structure had 0.02. That run had no spin, and the single point has moments."]}, "run_times": ["search for the lowest product with the learned potential PET-MAD and D3(BJ), 2 runs (101 atoms): 570 to 627 s each on 16 vCPUs (AMD EPYC, Intel Xeon).", "first guesses at the step's saddles with the learned potential PET-MAD and D3(BJ), 2 runs (101 atoms): 434 to 727 s each on 16 vCPUs (AMD EPYC).", "relaxations with a learned potential, and not DFT, 2 runs (101 atoms): 41 to 80 s each on one shared H100.", "checks of the proposed structures with the learned potential PET-MAD and D3(BJ), 3 runs (101 atoms): 29 to 294 s each on 8 vCPUs (AMD EPYC).", "r²SCAN+rVV10 relaxation in our DFT code, with the learned potential PET-MAD choosing the steps, 9 runs (64 to 101 atoms): 187 to 2,701 s each on 16 vCPUs (AMD EPYC, Intel Xeon).", "r²SCAN+rVV10 single point in our DFT code, with a search for lower electronic states, 11 runs (64 to 101 atoms): 1,110 to 6,521 s each on 16 vCPUs (AMD EPYC, AMD EPYC 9755, Intel Xeon, Intel Xeon 6975P-C).", "r²SCAN+rVV10 relaxation of a molecule in our DFT code, with the learned potential PET-MAD choosing the steps (37 atoms): 38 s on 16 vCPUs (AMD EPYC).", "r²SCAN+rVV10 single point of a molecule in our DFT code, with a search for lower electronic states (37 atoms): 40 s on 16 vCPUs (AMD EPYC).", "a run of our DFT code that needed more memory (101 atoms): 3,494 s on 16 vCPUs (Intel Xeon).", "r²SCAN+rVV10 single point in our DFT code, with a search for lower electronic states (101 atoms): 1,724 s on 32 vCPUs (AMD EPYC).", "search for the step's paths with the learned potential PET-MAD and D3(BJ) (101 atoms): 3,307 s on 16 vCPUs (AMD EPYC).", "searches for saddles and their ends with a learned potential, and not DFT, 3 runs (101 atoms): 13 to 351 s each on one shared H100.", "turning groups about their bonds, with no energies: 3 s on 4 vCPUs (AMD EPYC).", "r²SCAN+rVV10 search for saddles and their ends in our DFT code, with the learned potential PET-MAD choosing the steps (101 atoms): 13,880 s on 16 vCPUs (Intel Xeon).", "rev-vdW-DF2 single point in our DFT code, with a search for lower electronic states, 2 runs (101 atoms): 1,139 to 1,148 s each on 16 vCPUs (Intel Xeon).", "RPBE single point in our DFT code, with a search for lower electronic states, 2 runs (101 atoms): 1,212 to 1,347 s each on 16 vCPUs (Intel Xeon).", "rev-vdW-DF2 single points on 2 structures in our DFT code, with a search for lower electronic states (101 atoms): 1,006 s on 32 vCPUs (Intel Xeon).", "RPBE single points on 2 structures in our DFT code, with a search for lower electronic states (101 atoms): 1,934 s on 32 vCPUs (Intel Xeon).", "r²SCAN+rVV10 force constants by finite differences in our DFT code, 3 runs (101 atoms): 12,581 to 22,277 s each on 16 vCPUs (Intel Xeon, Intel Xeon 6975P-C)."]}